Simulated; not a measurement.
{"material": "amorphous Ta₀.₉Al₀.₁O₂.₄ on 4H-SiC", "family": "amorphous insulators on GaN and silicon carbide", "design": {"channel": "4H-SiC", "host": "Ta", "guest": "Al", "share": 0.1, "nitrogen": 0}, "what": "one cell of amorphous Ta₀.₉Al₀.₁O₂.₄", "formula": "Al3Ta27O72", "method": "Quenched from the melt with the learned potential PET-MAD, which also gave the vibrations, and relaxed with its cell in r²SCAN (our DFT code). The gap with vibrations is from one snapshot, so its difference from the gap at rest is noisy. A gap is at Γ. It passes over one filled level for every 20 anions, and up to as many empty ones that are spread over fewer than ten atoms. The optical permittivity is from r²SCAN in VASP.", "check_against_measurements": {"summary": "Barriers for holes were compared with 18 photoemission values from three groups, mostly of simple oxides on GaN. A change of insulator within one group's values was 0.63 eV off, against 1.03 eV for predicting no change, but among the metal oxides alone it was hardly better than predicting no change. Barriers for electrons failed the same check (1.6 eV off, no better than no change), and oxynitrides, the interface's own dipole and the other properties are unchecked.", "properties": {"barrier for holes": {"bar": "missed, with an error in a change of 0.63 eV, where 0.5 was allowed and predicting no change gives 1.03", "least_change_taken_as_resolved": "0.65 eV"}}, "failed": {"barrier for electrons": "an error in a change of 1.63 eV, against a bar of 0.50 and 1.60 for predicting no change"}}, "caveats": ["The hybrid's gaps of these glasses can miss those of real films by about 2 eV either way. Silica's is 9.9 eV against a measured 8.9 (Afanas'ev and Stesmans, 2000), and MgO's barriers on GaN are 2.3 eV for holes and 0.1 for electrons, against a measured 1.2 and 2.8 (Supardan and colleagues, 2019)."], "caution": "Some of these results are doubtful; see the notes after them.", "quench_ps": 13.8, "partly_crystallised": false, "density_g_cm3": 6.561, "optical_permittivity_zz": 3.594, "gap_ev": {"r2scan": 3.985, "hse06": 5.058, "dielectric_dependent_pbe0": 6.09, "dielectric_dependent_pbe0_with_vibrations": 6.039}, "cations": {"Al": {"anions_around": 4.0, "median_bond_angstrom": 1.761}, "Ta": {"anions_around": 5.444, "median_bond_angstrom": 1.931}}, "largest_force_left_ev_angstrom": 0.063, "structure_from_learned_potential": {"lattice_angstrom": [[11.613, 0.0, 0.0], [0.0, 11.613, 0.0], [0.0, 0.0, 11.613]], "sites_fractional": [["Al", 0.6033, 0.38, 0.8789], ["O", 0.5356, 0.3916, 0.0135], ["Ta", 0.0496, 0.9714, 0.7817], ["O", 0.3027, 0.5261, 0.0616], ["Ta", 0.3082, 0.6151, 0.2185], ["O", 0.9241, 0.5239, 0.4031], ["O", 0.2928, 0.6268, 0.3749], ["Ta", 0.2475, 0.6374, 0.5368], ["O", 0.1175, 0.829, 0.1569], ["O", 0.7939, 0.2321, 0.3341], ["O", 0.5884, 0.8025, 0.5276], ["Ta", 0.2764, 0.8087, 0.7979], ["O", 0.5474, 0.7924, 0.3031], ["O", 0.2278, 0.9483, 0.7016], ["O", 0.7092, 0.6355, 0.4017], ["Ta", 0.044, 0.7064, 0.0791], ["Ta", 0.4198, 0.8964, 0.2793], ["Ta", 0.2183, 0.2738, 0.2319], ["Al", 0.7708, 0.3135, 0.2095], ["Ta", 0.7427, 0.8814, 0.8112], ["O", 0.8651, 0.5066, 0.8589], ["O", 0.1188, 0.3967, 0.2681], ["O", 0.6455, 0.148, 0.5298], ["O", 0.3247, 0.7027, 0.911], ["O", 0.7439, 0.9203, 0.9703], ["O", 0.1503, 0.1222, 0.2343], ["O", 0.2277, 0.0626, 0.5044], ["O", 0.3752, 0.4983, 0.806], ["O", 0.2191, 0.6882, 0.6989], ["Ta", 0.9663, 0.7833, 0.5254], ["O", 0.7358, 0.3887, 0.4802], ["O", 0.3608, 0.7605, 0.1863], ["Ta", 0.784, 0.2235, 0.4936], ["Ta", 0.3507, 0.3383, 0.7728], ["O", 0.1994, 0.4844, 0.5323], ["O", 0.9514, 0.9843, 0.1766], ["O", 0.8989, 0.3935, 0.1921], ["Ta", 0.6, 0.1204, 0.1175], ["Ta", 0.1039, 0.9682, 0.253], ["O", 0.8493, 0.2689, 0.6427], ["Ta", 0.822, 0.9076, 0.1142], ["O", 0.0944, 0.0753, 0.9039], ["O", 0.7113, 0.946, 0.6543], ["Ta", 0.9919, 0.5009, 0.2577], ["O", 0.4775, 0.998, 0.1784], ["O", 0.1215, 0.8433, 0.8561], ["O", 0.5886, 0.9649, 0.8306], ["O", 0.6332, 0.7442, 0.7696], ["O", 0.4108, 0.6142, 0.5802], ["Ta", 0.7871, 0.5355, 0.5062], ["O", 0.3471, 0.3125, 0.1513], ["O", 0.2634, 0.9361, 0.2915], ["O", 0.0531, 0.9642, 0.4029], ["O", 0.7635, 0.7893, 0.2071], ["O", 0.686, 0.9531, 0.409], ["Ta", 0.2569, 0.5517, 0.9169], ["O", 0.0121, 0.9038, 0.6227], ["O", 0.2994, 0.1946, 0.8496], ["O", 0.1083, 0.6185, 0.955], ["Ta", 0.3258, 0.9548, 0.566], ["Ta", 0.8645, 0.3559, 0.7823], ["O", 0.722, 0.2236, 0.0963], ["O", 0.2882, 0.8138, 0.507], ["O", 0.6591, 0.5905, 0.6175], ["O", 0.8333, 0.4808, 0.6622], ["O", 0.9323, 0.6205, 0.1616], ["O", 0.2857, 0.2887, 0.3765], ["O", 0.656, 0.4112, 0.2255], ["Ta", 0.0603, 0.0999, 0.5251], ["O", 0.5305, 0.2215, 0.22], ["Ta", 0.4612, 0.0527, 0.8364], ["Al", 0.2205, 0.3362, 0.5044], ["O", 0.3597, 0.9451, 0.884], ["Ta", 0.509, 0.3833, 0.1689], ["O", 0.6398, 0.5216, 0.838], ["Ta", 0.7606, 0.6014, 0.7695], ["O", 0.8913, 0.9645, 0.8057], ["O", 0.0928, 0.6969, 0.4841], ["O", 0.505, 0.2971, 0.7925], ["Ta", 0.6999, 0.7921, 0.3572], ["O", 0.8658, 0.8152, 0.4071], ["O", 0.4163, 0.8133, 0.6989], ["Ta", 0.5326, 0.7055, 0.6384], ["O", 0.4386, 0.5161, 0.2342], ["O", 0.204, 0.3906, 0.8625], ["O", 0.7069, 0.0104, 0.1729], ["O", 0.7347, 0.3059, 0.8558], ["O", 0.8993, 0.1066, 0.4954], ["O", 0.9967, 0.29, 0.8511], ["O", 0.1399, 0.2648, 0.0625], ["Ta", 0.6036, 0.99, 0.5413], ["O", 0.4538, 0.9675, 0.4406], ["O", 0.5194, 0.1258, 0.9737], ["Ta", 0.1388, 0.2329, 0.9122], ["O", 0.4598, 0.037, 0.6549], ["O", 0.1377, 0.6044, 0.1986], ["O", 0.0662, 0.1104, 0.6844], ["O", 0.3082, 0.3061, 0.6253], ["O", 0.831, 0.7427, 0.8244], ["O", 0.9277, 0.8037, 0.0304], ["O", 0.0914, 0.2525, 0.4952], ["O", 0.8694, 0.6782, 0.5977]]}, "structure_after_r2scan": {"lattice_angstrom": [[11.51, -0.07, -0.059], [-0.07, 11.417, -0.593], [-0.059, -0.593, 11.816]], "sites_fractional": [["Al", 0.6043, 0.376, 0.8766], ["O", 0.5567, 0.3882, 0.0168], ["Ta", 0.0429, 0.979, 0.7745], ["O", 0.3154, 0.527, 0.0482], ["Ta", 0.3139, 0.6014, 0.2141], ["O", 0.922, 0.5163, 0.3979], ["O", 0.298, 0.5936, 0.3676], ["Ta", 0.2489, 0.6309, 0.5247], ["O", 0.1123, 0.8192, 0.1564], ["O", 0.8064, 0.23, 0.3379], ["O", 0.5632, 0.8132, 0.5431], ["Ta", 0.2629, 0.8153, 0.797], ["O", 0.5425, 0.7888, 0.3087], ["O", 0.2208, 0.9486, 0.7022], ["O", 0.7084, 0.6357, 0.4043], ["Ta", 0.0334, 0.6864, 0.0823], ["Ta", 0.4167, 0.8983, 0.2924], ["Ta", 0.2264, 0.271, 0.2282], ["Al", 0.7839, 0.2995, 0.2142], ["Ta", 0.7349, 0.8973, 0.8144], ["O", 0.8476, 0.5259, 0.8719], ["O", 0.1276, 0.3922, 0.2812], ["O", 0.6507, 0.1522, 0.5311], ["O", 0.311, 0.7094, 0.9027], ["O", 0.7472, 0.9337, 0.977], ["O", 0.151, 0.1171, 0.2107], ["O", 0.227, 0.0538, 0.5201], ["O", 0.3825, 0.4904, 0.8049], ["O", 0.2116, 0.6943, 0.6828], ["Ta", 0.9788, 0.7962, 0.4898], ["O", 0.7395, 0.3951, 0.4896], ["O", 0.348, 0.7543, 0.201], ["Ta", 0.7891, 0.2292, 0.494], ["Ta", 0.3513, 0.3283, 0.7661], ["O", 0.1982, 0.4772, 0.5298], ["O", 0.945, 0.978, 0.1805], ["O", 0.9146, 0.3705, 0.1834], ["Ta", 0.5957, 0.1075, 0.1326], ["Ta", 0.1027, 0.9677, 0.2494], ["O", 0.8637, 0.2894, 0.6387], ["Ta", 0.8131, 0.8988, 0.1163], ["O", 0.0866, 0.0825, 0.9074], ["O", 0.7069, 0.9555, 0.6644], ["Ta", 0.9973, 0.4916, 0.2578], ["O", 0.4725, 0.9908, 0.1905], ["O", 0.1048, 0.8488, 0.8437], ["O", 0.5871, 0.9852, 0.8408], ["O", 0.6174, 0.753, 0.7845], ["O", 0.4089, 0.6076, 0.5781], ["Ta", 0.7936, 0.5492, 0.5091], ["O", 0.3582, 0.3302, 0.1652], ["O", 0.2598, 0.9441, 0.2977], ["O", 0.0511, 0.9624, 0.3983], ["O", 0.7444, 0.7703, 0.1851], ["O", 0.6957, 0.9327, 0.4255], ["Ta", 0.2599, 0.5526, 0.9116], ["O", 0.0103, 0.922, 0.6073], ["O", 0.2948, 0.1916, 0.8435], ["O", 0.1045, 0.6027, 0.9531], ["Ta", 0.3292, 0.9511, 0.576], ["Ta", 0.8679, 0.3746, 0.7853], ["O", 0.7258, 0.1994, 0.1041], ["O", 0.3022, 0.8063, 0.4973], ["O", 0.6642, 0.6076, 0.6187], ["O", 0.8415, 0.5101, 0.6699], ["O", 0.9284, 0.6056, 0.1688], ["O", 0.2878, 0.2705, 0.373], ["O", 0.6768, 0.409, 0.2305], ["Ta", 0.0592, 0.0962, 0.5371], ["O", 0.5369, 0.2261, 0.2301], ["Ta", 0.4535, 0.0703, 0.8507], ["Al", 0.2253, 0.3263, 0.5012], ["O", 0.3506, 0.9574, 0.8853], ["Ta", 0.5286, 0.3876, 0.1688], ["O", 0.6213, 0.5161, 0.8286], ["Ta", 0.7428, 0.6088, 0.7778], ["O", 0.885, 0.9787, 0.8039], ["O", 0.1019, 0.6961, 0.4585], ["O", 0.5013, 0.2713, 0.8044], ["Ta", 0.7025, 0.7799, 0.3394], ["O", 0.8775, 0.801, 0.3679], ["O", 0.4044, 0.8198, 0.7035], ["Ta", 0.5238, 0.7129, 0.6439], ["O", 0.4673, 0.5351, 0.2195], ["O", 0.2036, 0.3882, 0.8449], ["O", 0.6997, 0.9975, 0.1943], ["O", 0.7383, 0.3093, 0.8421], ["O", 0.8976, 0.1049, 0.5007], ["O", 0.9909, 0.3103, 0.8649], ["O", 0.1548, 0.2812, 0.057], ["Ta", 0.6055, 0.9933, 0.5494], ["O", 0.4543, 0.9781, 0.4475], ["O", 0.5008, 0.128, 0.0002], ["Ta", 0.1338, 0.2403, 0.9084], ["O", 0.4631, 0.0376, 0.6642], ["O", 0.1396, 0.587, 0.1897], ["O", 0.0687, 0.1262, 0.6976], ["O", 0.3169, 0.2975, 0.6161], ["O", 0.8242, 0.7565, 0.8124], ["O", 0.9169, 0.7798, 0.0337], ["O", 0.0944, 0.2449, 0.5009], ["O", 0.8863, 0.6986, 0.5653]]}, "notes_on_the_results": {"known_limit": "Against 12 measured cases on GaN and SiC, ten of this method's conduction edges were within about 0.8 eV, as often high as low. MgO's was about 3 eV too low, and that of an oxide of Al and Ti 1.5 eV too high. So a change in the barrier for electrons between insulators was no better than predicting none. "}, "run_times": ["r²SCAN and HSE06 on the channel's crystal in our DFT code (8 atoms): 8 s on 16 vCPUs (Intel Xeon).", "melt, quench and vibrations of the glass with PET-MAD, 6 runs (102 atoms): 797 to 1,451 s each on 4 vCPUs (AMD EPYC, Intel Xeon).", "r²SCAN relaxation of the glass in our DFT code, 6 runs (102 atoms): 92 to 294 s each on 16 vCPUs (AMD EPYC).", "levels of the glass in our DFT code, once with HSE06 and twice with dielectric-dependent PBE0, 6 runs (102 atoms): 207 to 438 s each on 16 vCPUs (AMD EPYC, Intel Xeon).", "melt and quench of the insulator on the channel with PET-MAD, 10 runs (275 atoms): 552 to 1,570 s each on 16 vCPUs (AMD EPYC, Intel Xeon).", "r²SCAN relaxation of the stack in our DFT code, 10 runs (371 atoms): 209 to 370 s each on 16 vCPUs (AMD EPYC, Intel Xeon)."]}